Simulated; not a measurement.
{"formula": "Ti5Te8", "space_group": "C2/m", "property": "orbital make-up of the electronic states", "method": {"name": "r²SCAN+rVV10, with Löwdin's projections of the states", "program": "our DFT code", "known_error": "In our tests on 61 crystals, our DFT code and VASP agreed within 0.05 eV on a centre and 1 point on a share nine times in ten, but another choice of orbitals often changes a share by 10 to 60% of itself, and typically moves a centre by 0.1 eV, or by 0.3 for an early metal's d and 0.7 for a metal's p."}, "notes": ["Our DFT code projects the states on free atoms' orbitals, made orthogonal by Löwdin's method, and our own script averages over energy, so counts and shares are approximate.", "A shell's centre is the mean energy of the middle 80% of its filled states, over all its element's atoms, and its marks are the means around their 10% and 90% points. Its count includes its share of the bonds, so a formally empty shell has one too.", "Energies are from the Fermi level, and states are counted down to −17 eV. A shell may have gaps between its marks, so its centre is a mean and needn't be a level. Weight in a distant band can pull a mark far out, and the centre too.", "Densities of states are of both spins, and are converged to about 5%, except beside narrow peaks and in dips. Those at the Fermi level are averaged over about 0.1 eV, so beside a steep edge they take in its tail.", "The rest of the states lies in shells that aren't named, such as most elements' outer s, or in no orbital, as between the atoms. Most metals' empty p shells aren't projected on, so their neighbours' counts and shares take in part of that weight.", "These states are calculated without spin–orbit coupling, which would split Te 5p.", "The remaining notes are on the crystal's structure and ground state.", "r²SCAN+rVV10 can give a metal moments that are too large, or that the real one lacks, and can choose the wrong order."], "values": {"filled_shells": {"Ti 3d": {"electrons_per_atom": 2.9, "centre_eV": -2.17, "lower_mark_eV": -5.6, "upper_mark_eV": -0.3}, "Te 5s": {"electrons_per_atom": 1.8, "centre_eV": -11.53, "lower_mark_eV": -12.4, "upper_mark_eV": -9.2}, "Te 5p": {"electrons_per_atom": 4.4, "centre_eV": -3.18, "lower_mark_eV": -5.1, "upper_mark_eV": -1.5}}, "states_at_the_fermi_level_per_eV_per_atom": 0.37, "mean_states_per_eV_per_atom_in_ranges_from_the_fermi_level": {"−1.5 to 0 eV": 0.41, "−0.3 to 0 eV": 0.48, "0 to 0.3 eV": 0.5, "0 to 1.5 eV": 1.09}, "shares_at_the_fermi_level_percent": {"Ti 3d": 82, "Te 5p": 14, "Te 5s": 1, "the rest": 4}, "states_at_the_fermi_level_per_eV_per_atom_of_its_element": {"Ti 3d": 0.78, "Te 5s": 0.004, "Te 5p": 0.082}}, "structure": {"cell": {"a": 12.683, "b": 7.847, "c": 9.167, "beta": 132.86}, "sites": [["Ti", "2a", 0, 0, 0], ["Ti", "4h", 0, 0.2846, 0.5], ["Ti", "4i", 0.2558, 0, 0.0218], ["Te", "4i", 0.0347, 0, 0.3351], ["Te", "4i", 0.4477, 0, 0.6748], ["Te", "8j", 0.2056, 0.2548, 0.1727]], "relaxed_in": "r²SCAN+rVV10", "starting_structure": "a calculated one from the Materials Project"}, "ground_state": {"method": "r²SCAN+rVV10", "program": "our DFT code", "energy_above_hull_meV_per_atom": 0, "magnetic_order": "antiferromagnetic"}, "notes_on_the_results": {"notes": ["Within 1.5 eV of the Fermi level the density of states, per eV and atom and averaged over about 0.1 eV, is highest (1.50) at +1.00 eV. Within 1.5 eV of the Fermi level it is lowest (0.17) at −0.75 eV."]}, "run_times": {"this_property": ["Our DFT code, r²SCAN+rVV10 single point with density of states (26 atoms, 108 k-points, 500-point k-mesh for the density of states, spin-polarised): 4.5 min on 16 vCPUs (AMD EPYC)."]}}